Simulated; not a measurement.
{"formula": "Sr2Au3Al", "space_group": "Pmm2", "property": "relaxed structure and formation energy", "method": {"name": "r²SCAN", "program": "dft", "known_error": "On alloys and other crystals with few anions or none in our tests, it missed measured formation enthalpies by 0.05 eV per atom and volumes by 1.5% on average. Its competing phases and elements may have used any of our builds. Put on one zero, their energies agreed within 0.13 meV per atom in nine of ten, but about one magnetic run in fifty ended in another state."}, "notes": ["A learned potential took the relaxation's first steps, and DFT finished it. No distortion of lower symmetry was looked for, except any that an order of spins or orbitals brings, so the crystal may be unstable against one.", "The values with spin–orbit coupling rest on a further run, with no atom moved. All the others leave it out.", "The hull is built from a list of measured and predicted phases of these elements, in the same method. Most of those were relaxed by a learned potential and then loosely by DFT, which in a few left the potential's cell as it was.", "In our tests the cohesive energies of 22 transition metals missed by 0.4 eV per atom on average, and a compound carries its elements' errors in proportion.", "The states at the Fermi level are averaged over about 0.1 eV.", "A label such as Sr1 counts that element's sites, in the structure's order.", "The formation energy is relative to fcc Sr (ferromagnetic in r²SCAN, unlike the real metal; the moments lower that metal by about 8 meV per Sr atom), fcc Au and fcc Al.", "Our list of phases has no other structure of this formula, so none was compared."], "structure": {"cell": {"a": 4.129, "b": 4.564, "c": 8.134}, "sites": [["Sr", "1a", 0, 0, 0], ["Sr", "1b", 0, 0.5, 0.4686], ["Au", "1c", 0.5, 0, 0.3251], ["Au", "1c", 0.5, 0, 0.6708], ["Au", "1d", 0.5, 0.5, 0.1208], ["Al", "1d", 0.5, 0.5, 0.8081]], "relaxed_in": "r²SCAN", "before_relaxation": {"source": "a calculated one from the Alexandria database", "space_group": "Pmm2", "cell": {"a": 4.164, "b": 4.636, "c": 8.133}, "sites": [["Sr", "1a", 0, 0, 0], ["Sr", "1b", 0, 0.5, 0.4711], ["Au", "1c", 0.5, 0, 0.3274], ["Au", "1c", 0.5, 0, 0.6756], ["Au", "1d", 0.5, 0.5, 0.1228], ["Al", "1d", 0.5, 0.5, 0.8086]]}}, "values": {"formation_energy_eV_per_atom": -0.731, "energy_above_hull_meV_per_atom": 46, "cohesive_energy_eV_per_atom": 3.64, "band_gap_eV": 0.0, "states_at_fermi_level_per_eV_per_atom": 0.58, "unenhanced_sommerfeld_coefficient_mJ_per_K2_per_mol_of_atoms": 1.37, "density_g_per_cm3": 8.59, "volume_Å3_per_atom": 25.55, "magnetic_order": "none", "formation_energy_with_spin_orbit_eV_per_atom": -0.74, "band_gap_with_spin_orbit_eV": 0.0, "states_at_fermi_level_with_spin_orbit_per_eV_per_atom": 0.55, "dimensions_of_bonding": 3, "is_polar": true, "nearest_neighbours_Å": {"Au–Al": 2.54, "Au–Au": 2.81, "Sr–Au": 3.23}, "neighbours": {"Sr1": "8 Au (4 at 3.23, 2 at 3.36 and 2 at 3.38 Å) and 4 Al at 3.45 Å", "Sr2": "10 Au (4 at 3.29, 4 at 3.49 and 2 at 3.50 Å) and 2 Al at 3.45 Å", "Au1": "3 Au (1 at 2.81 and 2 at 2.82 Å) and 6 Sr (4 at 3.29 and 2 at 3.36 Å)", "Au2": "2 Al at 2.54 Å (128° apart), 1 Au at 2.81 Å and 6 Sr (2 at 3.38 and 4 at 3.49 Å)", "Au3": "1 Al at 2.54 Å, 2 Au at 2.82 Å and 6 Sr (4 at 3.23 and 2 at 3.50 Å)", "Al": "3 Au at 2.54 Å and 6 Sr at 3.45 Å"}, "lowest_mixture_of_other_formulas": [{"formula": "SrAu2Al", "space_group": "Pnma", "share_of_atoms": 0.667, "formation_energy_eV_per_atom": -0.754, "structure_is_by_analogy": true}, {"formula": "SrAu", "space_group": "P2_1/m", "share_of_atoms": 0.333, "formation_energy_eV_per_atom": -0.822, "structure_is_from": "the Materials Project"}], "energy_above_that_mixture_meV_per_atom": 46}, "notes_on_the_results": {"notes": ["The relaxed crystal is itself among the listed phases, one from Alexandria.", "No lower state came from starting with parallel spins."]}, "run_times": {"relaxation_and_ground_state": ["The learned potential PET-MAD, first guess at the structure, which DFT may not use (6 atoms): 14 s on 4 vCPUs (AMD EPYC).", "r²SCAN single point, 5 runs (6 atoms): from 11 s (216 k-points, light settings) to 18 s (576 k-points) on 4 vCPUs (AMD EPYC), summing to 79 s.", "r²SCAN relaxation (6 atoms, 252 k-points, 5 steps): 26 s on 4 vCPUs (AMD EPYC).", "r²SCAN relaxation (6 atoms, 576 k-points, 6 steps): 15 s on 16 vCPUs (AMD EPYC).", "r²SCAN single point with band energies (6 atoms, 280 k-points, bands at 264 k-points): 10 s on 16 vCPUs (AMD EPYC).", "r²SCAN single point with density of states (6 atoms, 120 k-points, 960-point k-mesh for the density of states): 27 s on 4 vCPUs (AMD EPYC).", "r²SCAN+SOC single point with density of states (6 atoms, 120 k-points, 960-point k-mesh for the density of states): 25 s on 16 vCPUs (AMD EPYC).", "Together these used 23 vCPU-minutes."]}}